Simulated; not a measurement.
{"material": "amorphous Zn₇₉Al₂₁ oxide", "nominal_atomic_percent": {"Al": 9.98, "O": 52.49, "Zn": 37.53}, "how_its_cells_were_made": "The learned potential PET-MAD-S 1.6 cooled 6 melts of about 100 atoms (starting temperature 2900 to 3500 K) at 63 to 230 K/ps, with its pressure corrected to DFT's, to 45% of their starting temperature, and then to 300 K in a few ps. VASP, in r²SCAN+rVV10 without spin, then relaxed each glass's atoms and volume at 0 K. Springs kept the hot anions from pairing. So fast a quench leaves more disorder than a real glass has, and the composition may really crystallise or unmix.", "cells": 6, "density": {"method": "The volume that VASP's r²SCAN+rVV10 gave after the learned potential's quench.", "known_error": "It was 4% from the measured density (root mean square) in 45 oxide glasses and dense films.", "g_per_cm3": 4.92}, "thermal_conductivity": {"method": "Calculated by the harmonic theory of Allen and Feldman, in r²SCAN+rVV10 without spin, by our plane-wave PAW DFT code. That relaxed each cell's atoms again at its volume, to 0.003 eV/Å, and found its force constants by perturbation theory, at 500 eV and Γ. They were interpolated to 4×4×4 wavevectors, with the long-ranged forces of the Born charges. A mode's diffusivity sums its couplings to the others by the heat flux, and we gave that sum's delta function a Gaussian's standard deviation of 1 to 1.1 meV, which is four spacings of the lower half of the modes. The modes have Bose–Einstein statistics, and the structure is frozen at every temperature. Anharmonicity, the long free paths of sound waves, any electrons' heat and a film's interfaces are left out.", "known_error": "It usually reads low, and it failed its check on films. For about 55 bulk oxide glasses at room temperature, it gave a median 0.8 of the measured value, and 0.65 to 1.1 for eight in ten. About a quarter of those were measured as diffusivities, which we multiplied by our own heat capacities. For 19 oxide and nitride films the median was 0.8 too, but that range was 0.5 to 1.6, and it predicted the changes between one laboratory's films no better than assuming none. In–Zn and In–Ga–Zn oxides read 0.45 to 0.75, and no oxide of Hf or Zr could be checked. Other temperatures are nearly unchecked, and the cold values can be much lower still, as Si₃N₄'s was at 100 K.", "numerical_tests": "In tests on three to fourteen oxide cells each, other k-points, a higher cutoff or HSE06 moved the value at 300 K by under 2%. Twice the atoms moved Al₂O₃'s by 2%, and SiO₂'s by −1 ± 8%. VASP's force constants, with our own sum, agreed within 3% in two cells.", "cautions": ["Some of these results are doubtful; see the notes after them."], "at_300_k_w_per_m_k": 0.75, "its_standard_error_over_the_cells": 0.01, "by_cell_at_300_k_w_per_m_k": {"1": 0.791, "2": 0.699, "3": 0.788, "4": 0.732, "5": 0.748, "6": 0.743}, "thermal_diffusivity_at_300_k_mm2_per_s": 0.284, "by_temperature_w_per_m_k": {"100 K": 0.441, "150 K": 0.567, "200 K": 0.651, "250 K": 0.71, "300 K": 0.75, "400 K": 0.8, "500 K": 0.827, "600 K": 0.843}, "notes_on_the_results": {"cautions": ["In cells 1 and 3, the Bragg reflections are near or over our limit for a glass, so there may be some crystalline order."]}}, "minimum_thermal_conductivity": {"method": "Cahill and Pohl's formula, for comparison, with the speeds of sound from Voigt's averages of VASP's r²SCAN+rVV10 elastic constants. For those a learned potential proposed how the ions follow a strain.", "known_error": "For about 75 oxides and nitrides, the value at 300 K was a median 1.0 times the measured one, and 0.7 to 1.6 for eight in ten. Such cells' Young's moduli average about a fifth under the measured ones, so the speeds are probably a tenth low.", "longitudinal_and_transverse_speeds_km_per_s": [5.5, 2.72], "at_300_k_w_per_m_k": 1.0, "at_high_temperature_w_per_m_k": 1.2}, "thermodynamics": {"method": "Our harmonic sums over the same r²SCAN+rVV10 modes of our DFT code, at constant volume.", "known_error": "They weren't checked against measurements. They leave out anharmonicity, expansion, the glass transition and the configurational entropy.", "heat_capacity_j_per_g_k": {"100 K": 0.242, "150 K": 0.348, "200 K": 0.43, "250 K": 0.492, "300 K": 0.537, "400 K": 0.595, "500 K": 0.628, "600 K": 0.648}, "vibrational_entropy_at_300_k_j_per_k_and_mole_of_atoms": 21.3, "zero_point_energy_mev_per_atom": 65.6}, "vibrations": {"method": "Our sums over the same harmonic r²SCAN+rVV10 modes and Allen–Feldman diffusivities of our DFT code, with the cells pooled. A participation ratio is 1 where all atoms share a mode's energy equally.", "known_error": "They weren't checked against measurements. In four cells of various glasses, VASP's wavenumbers agreed within about 5 cm⁻¹ (root mean square). So small a cell describes the lowest band poorly, and overstates a localised mode's participation ratio.", "columns": ["per cent of the modes", "their mean diffusivity in mm²/s", "per cent of the conductivity at 300 K", "their mean participation ratio at Γ", "per cent of the infrared intensity at Γ, by the Born charges of every cell"], "by_wavenumber_per_cm": {"0 to 50": [1.5, 0.93, 6.4, 0.17, 0.1], "50 to 100": [9.6, 0.431, 18.8, 0.28, 1.0], "100 to 150": [13.1, 0.375, 22.0, 0.33, 1.8], "150 to 200": [9.6, 0.347, 14.4, 0.36, 2.7], "200 to 250": [7.4, 0.27, 8.3, 0.37, 3.5], "250 to 300": [5.7, 0.179, 4.1, 0.33, 4.8], "300 to 350": [6.4, 0.174, 4.2, 0.31, 7.5], "350 to 400": [6.9, 0.192, 4.6, 0.3, 10.6], "400 to 450": [6.4, 0.211, 4.4, 0.28, 12.8], "450 to 500": [6.5, 0.222, 4.4, 0.27, 12.6], "500 to 550": [5.9, 0.189, 3.1, 0.22, 7.4], "550 to 600": [5.3, 0.158, 2.1, 0.17, 6.3], "600 to 650": [4.0, 0.121, 1.1, 0.14, 4.9], "650 to 700": [3.4, 0.105, 0.7, 0.12, 4.9], "700 to 750": [2.7, 0.097, 0.5, 0.09, 5.5], "750 to 800": [2.6, 0.116, 0.5, 0.09, 6.2], "800 to 850": [2.1, 0.126, 0.4, 0.08, 4.6], "850 to 900": [0.7, 0.08, 0.1, 0.06, 1.8], "900 to 950": [0.2, 0.051, 0.0, 0.03, 0.8], "950 to 1000": [0.1, 0.013, 0.0, 0.02, 0.2]}}, "dielectric_response": {"method": "Perturbation theory in r²SCAN+rVV10 by our DFT code, on a shifted 2×2×2 mesh, with the ions' part from the harmonic modes at Γ. One soft mode can dominate that part in a cell, so these are medians over every cell.", "known_error": "These weren't themselves checked against measurements. In 356 oxide cells both constants were a median 2% above those of a method in VASP, whose static constant erred by about 25% against measured oxides. That one was 1.6 to 1.8 times too high for five of nine films with much La or Zr, and only 0.4 to 0.6 of the four highest measured constants, those of Nb₂O₅, SrTa₂O₆, LaLuO₃ and a bismuth borate.", "electronic_dielectric_constant": 3.7, "static_dielectric_constant": 11.0, "mean_born_charges_e": {"Al": 2.66, "O": -1.97, "Zn": 2.05}}, "notes_on_the_results": {"remarks": ["1 of the 6 melts showed Bragg peaks at first, and ended amorphous only when cooled again, faster."]}, "run_times": ["r²SCAN+rVV10 relaxation, perturbation theory with a field and Allen–Feldman sums in our DFT code, 6 runs (99 to 101 atoms): 425 to 688 s each on 16 vCPUs (AMD EPYC)."]}